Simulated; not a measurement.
{"film": "amorphous In–Zn oxide (In:Zn = 1:3)", "defect": "one or two trapped holes", "series": "Trapped holes in amorphous In–Zn oxide (In:Zn = 1:3), from site to site", "method": "Plane-wave PAW DFT in our DFT code, at the one k-point (¼, ¼, ¼) and at the film's own fixed lattice. r²SCAN found the structures, with the middle of a smooth cutoff at 330 eV in the searches and then at 540 eV. HSE06, DD-PBE0 and HISS are single points at those structures, at 510 eV. DD-PBE0 has 1/ε∞ = 0.252 of exact exchange, by the film's calculated ε∞, and HISS is a double range-separated hybrid. An even number of electrons was relaxed without spin, and then tested for a lower magnetic state in r²SCAN, but not in the hybrids. \"HSE06, relaxed\" is no single point, but has each structure converged again in HSE06. At each charge DFT relaxed starting structures about the site. Where a first round of those gave a form of the wanted sort, with an even number of electrons, a learned potential proposed more. The lowest form of that sort was taken, which needn't be the lowest in the cell. Where hops were searched, it then settled, step by step, into any lower minimum that it reaches with its charge kept, either over less than 0.2 eV or, if that minimum is no hop away, by a way no higher than its lowest hop. The film wasn't annealed about it. No atom comes or goes, and charge 0 is the perfect film. At +2 two O are bonded, as a peroxide. The first starts lay within about 3.5 Å of the chosen O, and were followed wherever they relaxed to. At +1 one hole is trapped, within 4.2 Å of the chosen O, and may lie on other atoms. A single hole counts as trapped if two atoms have at least 0.45 of its spin in r²SCAN, by Hirshfeld's moments. r²SCAN tends to spread a hole, and to distort the film too little about it. It may find none where a hybrid would, and the hybrids' single points may bind one too weakly. That, or a missed form, would make the correlation energy U too low. So a hole was also relaxed in HSE06 directly, with the metals pushed back from one O near the defect, and the spin set there. It began from r²SCAN's lowest minimum, or from the form with no hole, and r²SCAN's starts may include its result. In \"HSE06, relaxed\", levels and comparisons between sites take the lower of the two forms, unless that hole went over 4.2 Å away. Where it's over 0.1 eV the lower, those comparisons leave out the other methods' values that involve this charge, as a film's means always do. They leave out those values in every method where HSE06's hole didn't stay at the defect, and r²SCAN's lies over 0.2 eV above one that spread or went elsewhere. A formation energy has the Fermi level at the same method's conduction edge and has Kumagai and Oba's correction for a charge's images. A level (q/q′) is the Fermi level at which those charges' lowest forms tie. Unless they say otherwise, levels are counted from the same method's conduction edge in the perfect cell, with its atoms at rest, so a positive one is in the band. The valence edge is that cell's highest filled level, and a level under it means that the holes would rather be in the band. Two charges' forms may lie at different places, and what is calculated from both then includes the energy of that move. The edges are from a 2×2×2 mesh through Γ. Electrons that spread over more than a quarter of the atoms are the band's, and give no value. Atoms' charges and spins, lengths and harmonic wavenumbers are r²SCAN's, the last with all but the defect's own atoms held. A free energy adds the ideal gases, those atoms' modes and an O₂'s spin states, less the chosen O's three modes for each O of the film that those atoms include or replace, and no other change in the film's vibrations or edges. To see whether the glass itself had relaxed, each of r²SCAN's forms was undone and relaxed, which can miss a gain. A form one hop away wasn't, and may include one. It's the end of a hop that was recorded, and others may end lower. In, Ga and Zn count as bonded to O, F or N within 2.65, 2.35 and 2.5 Å, and to Cl within 0.35 more. Two anions are bonded within 2.1 Å, or 2.3 with Cl. A metal's count of O leaves out an added O₂. Its bond to O is broken or made if it passes that length by 0.15 Å on both sides. Coordinates are in Å from the middle of the defect's anions, or from the O that has most of a lone hole, as are a form's distances to the chosen site and to other forms. The film's change leaves out any atom that is added or taken out, with its bonds.", "film's_making": "The film is modelled by 7 cubic, periodic and stoichiometric cells of 153 atoms, with no surface and no hydrogen of their own. A learned potential cooled each from a melt, at 30 K/ps from 1,900 to 700 K, at no pressure. Most compositions were cooled more slowly, but those like this one then tend to crystallise. 3 more of this film's cells were dropped for beginning to crystallise. r²SCAN relaxed the cells to zero pressure, though a cube keeps a shear stress of about 1 GPa, and aged them: it put a vacancy (neutral, and +2) or a proton at each O, or a hydride beside each metal atom, relaxed, undid that and relaxed again, and kept any form that was over 0.04 eV lower with no O–O or metal–metal bond. A wider search can still find lower ones. A sputtered or ALD film isn't made so, and its structure may differ.", "known_errors": "At 30 sites of ten such defects in three compositions, r²SCAN's search was repeated with up to twice the starts and other random shakes. Of their 55 forms, 51 kept their energy within 0.05 eV. The other four differed by 0.3 to 0.5 eV (20 to 35% of r²SCAN's mean gap), two each way, so a search can miss a lower form. In cells four times as large, relaxed again in r²SCAN at the lower cutoff and with no new search, 55 formation energies moved by 0.13 eV, and 39 levels by 0.12 (root mean squares; both about 9% of that gap). Those of charged added O, of two holes and of two trapped electrons moved by up to 0.5. One lone hole spread further there. At the same structures, 16 r²SCAN levels differed in VASP by 0.04 eV, and 47 formation energies by 0.08 (root mean squares; 3 and 6% of that gap). From each method's conduction edge, 27 two-electron levels of added O, and of N, F or Cl in an O's place, lay on average 0.60 eV higher in r²SCAN than in the RPA with G₀W₀'s edge, and 0.42 higher in HSE06 (20 and 14% of G₀W₀'s gap). DD-PBE0's and HISS's differed from the RPA's by 2 and 4% of it (root mean squares).", "lab_check": "No energy or level of this defect in an amorphous film was compared with a measurement, so those and their trends with composition are unchecked. We found no sound measured energy of a peroxide of In, Ga or Zn. In crystals, the enthalpies of making Li₂O₂, SrO₂ and BaO₂ from their metals' oxides and O₂ were compared with measured ones, at 298 K and with r²SCAN's harmonic modes. HSE06's were too high by 0.29 eV for each added O (a root mean square; 49% of their size), which misses our bar of 0.2 eV, DD-PBE0's by 49%, HISS's by 41% and r²SCAN's by 27%. HSE06's changes between metals were off by 17% of the measured changes, within our bar of 50%. In crystalline β-Ga₂O₃ a spin resonance is put down to a hole that traps itself on one O, though that is disputed. r²SCAN's search found none there, which is a miss. HSE06's direct relaxation was added after that, and so doesn't count, but traps one, with its level 0.14 eV (3% of the gap) over the valence edge. HSE06's gap of amorphous InGaZnO₄ is 21% under measured ones, and DD-PBE0's and HISS's are 8 to 9% over.", "cell": {"atoms": "In18 Zn54 O81", "side_Å": 12.36, "film's_density_g/cm³": 6.03}, "site": "cell 4, site 127, an O that was chosen for having the largest share of its cell's highest filled level in r²SCAN", "that_O_in_the_perfect_film": {"its_metals_(and_how_many_O_each_has)": "Zn at 1.98 Å (4 O), Zn at 1.98 Å (4 O), In at 2.07 Å (5 O), Zn at 2.14 Å (5 O)", "Bader_charge_e": -1.3, "electron's_potential_energy_over_the_mean_at_O_eV": 0.37, "atoms_within_3.5_Å_of_it_xyz": "O 0.00 0.00 0.00; Zn 0.19 0.44 1.92; Zn 1.72 -0.80 -0.56; In -0.71 1.85 -0.61; Zn -0.98 -1.89 -0.16; O -1.74 -1.38 1.62; O 0.81 -2.56 -0.85; O -1.39 1.74 1.85; O 2.53 0.97 -1.04; O -0.41 1.53 -2.68; O 0.95 -1.13 2.79; In -2.95 0.39 1.12; O -1.82 -1.77 -1.99; O -2.72 1.62 -0.81; Zn -0.90 -0.43 -3.12; Zn 2.33 2.29 0.45; Zn 1.55 0.94 -2.76; O 1.98 1.50 2.23; O 0.75 3.24 -0.60; O 3.12 -1.18 0.81; O 1.00 -0.87 -3.18"}, "cell's_gap_eV": {"r²SCAN": 1.01, "HSE06": 2.14, "DD-PBE0": 2.85, "HISS": 3.04, "HSE06, relaxed": 2.18}, "calculated_static_permittivity_in_the_correction": 13.3, "charges": [{"charge": "+2", "starting_structures": "51, of which 3 shared their charge with a band, or had no bond to hold it", "it_is": "a peroxide ion", "bonds": ["O–O at 1.501 Å"], "its_anions": [{"atom": "O", "its_metals_(and_how_many_O_each_has)": "Zn at 1.93 Å (4 O), In at 2.23 Å (6 O)", "Bader_charge_e": -0.71}, {"atom": "O", "its_metals_(and_how_many_O_each_has)": "Zn at 2.12 Å (5 O), Zn at 2.15 Å (4 O), In at 2.21 Å (5 O)", "Bader_charge_e": -0.72}], "from_the_chosen_site_Å": 0.77, "film's_change": {"furthest_move": "O by 1.30 Å", "move_over_0.5_Å": "1 O and 2 Zn", "bonds_broken": "3 Zn–O", "bonds_made": "1 Zn–O"}, "atoms_within_3.5_Å_xyz": "O -0.58 -0.41 0.24; O 0.58 0.41 -0.24; Zn -0.39 -1.98 -0.85; Zn 0.81 1.02 1.77; In -0.22 2.32 -1.00; Zn 2.30 -0.58 -1.08; In -2.43 0.79 0.60; O -0.81 2.12 1.36; O 1.53 -0.80 2.29; O 1.45 -2.32 -1.33; O -2.20 1.98 -1.26; O -1.27 -1.63 -2.61; Zn 0.38 -2.33 2.57", "its_own_atoms'_wavenumbers_cm⁻¹": [832, 545, 439, 313, 268, 196], "formation_energy_eV": {"r²SCAN": 2.22, "HSE06": 2.62, "DD-PBE0": 3.25, "HISS": 3.52, "HSE06, relaxed": 2.68}, "of_which_the_images'_correction_in_r²SCAN_eV": 0.36}, {"charge": "+1", "starting_structures": "11, of which 9 spread the hole over many atoms", "atoms_with_at_least_0.1_of_the_hole's_spin": [{"atom": "O", "its_metals_(and_how_many_O_each_has)": "Zn at 1.95 Å (5 O), Zn at 2.03 Å (4 O), In at 2.19 Å (6 O), Zn at 2.45 Å (5 O)", "Bader_charge_e": -1.08, "spin": 0.37}, {"atom": "O", "its_metals_(and_how_many_O_each_has)": "Zn at 2.00 Å (4 O), Zn at 2.02 Å (5 O), In at 2.13 Å (5 O), Zn at 2.18 Å (5 O)", "Bader_charge_e": -1.12, "spin": 0.32, "from_the_first_Å": 2.46}], "from_the_chosen_site_Å": 2.43, "film's_change": {"furthest_move": "Zn by 0.63 Å", "move_over_0.5_Å": "1 Zn", "bonds_broken": "1 Zn–O", "bonds_made": "1 Zn–O"}, "atoms_within_3.5_Å_xyz": "O 0.00 0.00 0.00; Zn 0.60 -0.73 -1.71; Zn 1.03 -1.29 1.18; In -1.44 1.61 -0.32; Zn 1.72 1.66 0.50; O 1.59 1.20 -1.46; O 2.47 0.08 1.38; O -1.89 1.19 1.80; O -0.55 -2.49 -1.46; O 0.16 2.95 0.38; Zn -1.72 -0.74 2.33; O -2.58 0.22 -1.57; O -0.08 -1.82 2.65; O -2.73 -1.87 1.09; In -2.63 -1.98 -1.15; O 2.35 -2.55 0.43", "formation_energy_eV": {"r²SCAN": 1.11, "HSE06": 1.72, "DD-PBE0": 2.05, "HISS": 2.38, "HSE06, relaxed": 1.62}, "of_which_the_images'_correction_in_r²SCAN_eV": 0.1, "the_hole_as_it_relaxed_in_HSE06_directly,_with_that_method's_lengths_and_spins": {"atoms_with_at_least_0.1_of_the_hole's_spin": [{"atom": "O", "its_metals_(and_how_many_O_each_has)": "Zn at 1.98 Å (5 O), Zn at 2.10 Å (4 O), In at 2.22 Å (6 O)", "spin": 0.63}, {"atom": "O", "its_metals_(and_how_many_O_each_has)": "Zn at 2.02 Å (5 O), Zn at 2.03 Å (4 O), In at 2.10 Å (5 O), Zn at 2.21 Å (5 O)", "spin": 0.29, "from_the_first_Å": 2.32}], "from_the_chosen_site_Å": 2.39, "from_the_other_charges'_forms_Å": {"+2": 1.6}, "film's_change": {"furthest_move": "Zn by 0.65 Å", "move_over_0.5_Å": "1 Zn", "bonds_broken": "1 Zn–O", "bonds_made": "1 Zn–O"}, "formation_energy_eV": {"HSE06, relaxed": 1.62}}}], "between_the_charges'_forms_in_r²SCAN_Å": {"+2 and +1": 1.7}, "levels_from_the_conduction_edge_eV": {"(+2/0)": {"r²SCAN": -1.11, "HSE06": -1.31, "DD-PBE0": -1.62, "HISS": -1.76, "HSE06, relaxed": -1.34}, "(+2/+1)": {"r²SCAN": -1.1, "HSE06": -0.9, "DD-PBE0": -1.2, "HISS": -1.14, "HSE06, relaxed": -1.05}, "(+1/0)": {"r²SCAN": -1.11, "HSE06": -1.72, "DD-PBE0": -2.05, "HISS": -2.38, "HSE06, relaxed": -1.62}}, "those_levels_over_the_valence_edge_eV": {"(+2/0)": {"r²SCAN": -0.1, "HSE06": 0.83, "DD-PBE0": 1.22, "HISS": 1.27, "HSE06, relaxed": 0.85}, "(+2/+1)": {"r²SCAN": -0.09, "HSE06": 1.24, "DD-PBE0": 1.65, "HISS": 1.9, "HSE06, relaxed": 1.13}, "(+1/0)": {"r²SCAN": -0.1, "HSE06": 0.42, "DD-PBE0": 0.8, "HISS": 0.65, "HSE06, relaxed": 0.56}}, "correlation_energy_U,_the_second_electron's_level_less_the_first's_eV": {"r²SCAN": -0.01, "HSE06": -0.81, "DD-PBE0": -0.84, "HISS": -1.25, "HSE06, relaxed": -0.57}, "notes": ["In r²SCAN the level (+2/0) is under the valence edge, so that charge's holes would rather be in the band.", "In r²SCAN the level (+2/+1) is under the valence edge, so that charge's holes would rather be in the band.", "In r²SCAN the level (+1/0) is under the valence edge, so that charge's holes would rather be in the band."], "note_on_the_runs": "A run of rough relaxations has up to four, with the time of all and the steps of the longest.", "run_times": ["rough r²SCAN relaxations of a search, in our DFT code, 26 runs (153 atoms): 77 to 1,359 s each on 4 vCPUs (AMD EPYC, Intel Xeon).", "relaxations with a learned potential, and not DFT (153 atoms): 6 s on one shared H100.", "r²SCAN relaxation and single point, in our DFT code, 2 runs (153 atoms): 214 to 603 s each on 8 vCPUs (Intel Xeon).", "single points in HSE06, DD-PBE0, HISS, with the search for lower states, in our DFT code, 2 runs (153 atoms): 48 to 116 s each on one H100.", "HSE06 relaxation and single point, in our DFT code, 3 runs (153 atoms): 30 to 52 s each on one H100.", "r²SCAN force constants by finite differences, in our DFT code, 2 runs (153 atoms): 142 to 276 s each on 8 vCPUs (AMD EPYC).", "r²SCAN relaxation and single point, in our DFT code (153 atoms): 16 s on one H200.", "rough r²SCAN relaxations of a search, in our DFT code (153 atoms): 7 s on one H200.", "single points in HSE06, DD-PBE0, HISS, with the search for lower states, in our DFT code (153 atoms): 40 s on one H200.", "HSE06 relaxation and single point, in our DFT code (153 atoms): 24 s on one H200.", "single points in r²SCAN, HSE06, DD-PBE0, HISS, with the search for lower states, in our DFT code (153 atoms): 109 s on one H200.", "single points in HSE06, with the search for lower states, in our DFT code (153 atoms): 31 s on one H200."]}